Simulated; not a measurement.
{"property": "core-level binding energies and their shifts (XPS)", "surface": "hydroxylated monoclinic HfO₂(-111), with 2.3 terminal OH and 2.3 bridging OH per nm²", "species": "What this step leaves on the surface.", "step": "Later ligand exchange, on hydroxylated monoclinic HfO₂(-111), with 2.3 terminal OH and 2.3 bridging OH per nm²: first MoO₂Cl₂ binds at O–H and loses Cl as HCl; and in this step the grafted group loses Cl as HCl to another O–H", "equation": "O–H* + O–MoO₂Cl* → (O)₂MoO₂* + HCl", "notation": "A star marks what is bound to the surface. The atoms before a grafted atom count the surface's hydrogens that its ligands have taken, and it may be bonded to more.", "molecules": ["MoO₂Cl₂, dichlorodioxomolybdenum", "HCl, hydrogen chloride"], "structure_from": "r²SCAN+rVV10 in our DFT code relaxed it, after a search with a learned potential. In that functional the step's energy is +1.70 eV, where a negative one is downhill. That doesn't show that the step occurs, and the product may have lower forms.", "series": ["Core levels after a step on several surfaces: first MoO₂Cl₂ binds at X–H and loses Cl as HCl; and in this step the grafted group loses Cl as HCl to another X–H, changing the surface", "Core levels after a step on hydroxylated monoclinic HfO₂(-111), with 2.3 terminal OH and 2.3 bridging OH per nm²: MoO₂Cl₂ loses one Cl after another, the first as it arrives from the gas, changing the number of ligands already lost"], "slab": "The slab was cut from the bulk crystal, with 3 trilayers, of which the lowest is held. Water was split on it, at places that were sought with the learned potential PET-MAD and ranked in r²SCAN+rVV10. Its back has the same ending, which is held too. Here its cell has 80 O, 36 Hf, 10 H and Mo in all, on 1.31 nm², which makes 0.76 of the added species per nm². A terminal OH can lean over to bridge two Hf at almost no change of energy, so an adsorbate can move it. On the like face of ZrO₂ every OH is bridging.", "definition": "A binding energy is the energy that takes one electron out of that atom's core shell, with the other electrons relaxed and the nuclei held, as in the main line of an X-ray photoelectron spectrum (XPS). It counts from the clean face's vacuum level, with the substrate's own lines held where they are on the clean face, as spectra are aligned in practice. A measured spectrum counts from the sample's Fermi level, and so lies several eV lower, so it's the distances between the lines here, the substrate's included, that compare with one. A shift is this line less the other, so that a positive one is a higher binding energy. Its initial-state part is the change in the depth of the shell's Kohn–Sham level without a hole, and its final-state part is the rest, which is negative where the hole is better screened. Satellites, multiplets and vibrations are left out.", "method": "Plane-wave PAW DFT in VASP 6.6.1, in r²SCAN, HSE06 and PBEsol, all on that one structure, with a cutoff of 450 eV, real-space projectors, Gaussian smearing of 0.05 eV, the Γ point, and the Coulomb kernel cut off across the vacuum. The PAW files are O, Hf_sv_GW, H and Mo_sv. Each energy is the difference of two self-consistent total energies, with and without the hole (ΔSCF). The hole is spherical and has no spin, and the rest of the core is frozen. The runs have no spin. The electron leaves the slab. Our own classical correction turns the thin slab, with a hole in every cell, into a thick solid with one hole. It treats the hole as a charge in a layered dielectric (after Komsa and Pasquarello, Phys. Rev. Lett. 110, 095505, 2013), whose permittivity is the slab's own answer to a field in r²SCAN. With a hole the bands' fillings are held, with few or no empty bands, so VASP's warnings of too few bands and of their order are expected. The energy is minimised until a step gains under 3 meV, or for at most 16 steps (twice, if those still gain over 30), in PBEsol from the ground state's orbitals, and then in each other functional from the last one's. That aims at the state which grows out of the ground state, though where the hole pulls an empty level down, electrons can drift into it. Charges are Bader's, from critic2, and count the hole's own. They're only a rough guide to a shift, since a hole makes its atom's basin swell, and the border between two atoms of one element moves easily. So a species' gain of Bader electrons overstates what the hole draws from the slab, most of all where its atom is bonded to the surface. A bond here is a distance within about 0.4 Å of the sum of two covalent radii.", "scale": "", "known_errors": "Our lab check was on OH, water and small molecules on oxides, half of them on TiO₂. r²SCAN missed 14 measured shifts between two lines of one element in one sample by 0.30 eV on average, or 11% of their mean size (HSE06 by 0.31 eV and PBEsol by 0.29 eV), and by 1.1 at most, and had the right sign in 14 of the 14 of 0.2 eV or more. It missed 4 distances between lines of unlike elements by 0.34 eV on average, or 0.16% (HSE06 by 0.26 eV and PBEsol by 0.53 eV), and by 0.5 at most. That met our own marks. It had no case like this one, with such a species on this sort of substrate, so these values' errors may be larger. A transition metal's own line in a compound is less sure: r²SCAN missed 6 measured shifts of Ti, Cr, Fe and Co between gases by 0.45 eV on average, or 18% (HSE06 by 0.30 eV). The scale of Mo and Hf is set in a metallic crystal, and carries over to other materials less well. On such scales r²SCAN's binding energies of gases were off from measurements by -0.1 to +0.1 eV for Sn, -1.2 to -0.3 eV for Ti, -1.1 to -0.3 eV for Cr, +0.3 to +0.4 eV for Fe and +0.2 to +0.9 eV for Co (at most 0.3%), and no other element was tested. A distance between such a line and another element's has that error too, and shifts between like compounds should be surer. On the molecules by which we chose the PAW files, r²SCAN's shifts differed on average from those of all-electron PySCF, whose whole core relaxes, by 0.17 eV for Mo (3%; 4 molecules; 0.04 eV in the final-state part alone), 0.03 eV for O (2%; 8 molecules; 0.05 eV in the final-state part alone) and 0.04 eV for Hf (2%; 3 molecules; 0.25 eV in the final-state part alone). In tests on a few insulators and semiconductors, a line moved by 0.03 eV on average and 0.16 at most with the holes twice as far apart, at the same coverage (21 holes, in PBEsol); by 0.03 eV on average and 0.10 at most with a thicker slab (9 holes, in PBEsol); by 0.01 eV on average and 0.08 at most with a finer k-mesh (15 holes, in PBEsol); by 0.03 eV on average and 0.13 at most with a cutoff of 600 eV and exact projectors (9 holes, in r²SCAN). Between our thin slabs of one compound, the distance of the substrate's own lines from each other varies by up to about 0.4 eV (0.7 in SrTiO₃). No shift of a surface species from a free molecule was checked against measurements, and such a one also has the error of the face's vacuum level. The lines are for this coverage, and include the field of the species in the other cells. In three PBEsol tests outside metals, a quarter of the coverage moved a line by 0.14 to 0.37 eV, or 14 to 27% of the species' change to the vacuum level. A line also depends on its structure: bonds 0.02 Å shorter moved one molecule's Hf 4f by 0.22 eV.", "doubts_on_the_structure": ["Each line's atom is described by its bonds in the structure that was used."], "not_calculated": "The lines of 3 further sorts of atom in or beside the species.", "substrate": {"about": "Its own lines are of a hole on one atom near the clean slab's middle, which is only 5 Å under its outermost atoms, moved by their initial-state shifts to the mean of that element's atoms there.", "binding_energy_eV": {"Hf 4f7/2": {"r²SCAN": 21.33, "HSE06": 21.31, "PBEsol": 20.97}, "O 1s": {"r²SCAN": 535.2, "HSE06": 535.2, "PBEsol": 535.35}}, "standard_deviation_of_those_atoms'_levels_in_r²SCAN_eV": {"Hf": 0.05, "O": 0.21}, "electronic_permittivity_in_the_slab's_middle_in_r²SCAN": 4.5, "change_of_the_vacuum_level_from_the_clean_face's_in_r²SCAN_eV": 0.66}, "lines": [{"line": "Mo 3d5/2", "atom": "Mo1", "which_is": "Mo in MoO2, bonded to 2 O, and to 3 O of the surface", "atoms_like_it_with_itself": 1, "bond_lengths_ang": {"O": [1.68, 1.83], "surface O": [1.81, 1.83, 2.41]}, "height_over_the_clean_face's_outermost_heavy_atom_ang": 0.8, "doubt": "The functionals differ by over 1 eV, which is far more than usual.", "binding_energy_eV": {"r²SCAN": 237.0, "HSE06": 237.77, "PBEsol": 236.53}, "shifts": [{"from": "free MoO2Cl2's Mo bonded to 2 O and 2 Cl", "eV": {"r²SCAN": -2.61, "HSE06": -2.51, "PBEsol": -2.61}, "initial-state_part_in_r²SCAN_eV": -1.2, "final-state_part_in_r²SCAN_eV": -1.41}], "in_r²SCAN": {"bader_charge_without_and_with_the_hole_e": [2.69, 2.42], "species'_gain_of_bader_electrons_with_the_hole": 0.74, "correction_for_the_hole's_images_already_included_eV": 2.57}}, {"line": "O 1s", "atom": "O2", "which_is": "O in MoO2, bonded to Mo, and to Hf of the surface", "atoms_like_it_with_itself": 1, "bond_lengths_ang": {"Mo": [1.83], "surface Hf": [2.09]}, "height_over_the_clean_face's_outermost_heavy_atom_ang": 0.5, "binding_energy_eV": {"r²SCAN": 535.27, "HSE06": 535.28, "PBEsol": 535.41}, "shifts": [{"from": "the substrate's own line", "eV": {"r²SCAN": 0.07, "HSE06": 0.09, "PBEsol": 0.06}, "initial-state_part_in_r²SCAN_eV": 0.11, "final-state_part_in_r²SCAN_eV": -0.04}, {"from": "free MoO2Cl2's O bonded to Mo", "eV": {"r²SCAN": -3.12, "HSE06": -3.16, "PBEsol": -3.06}, "initial-state_part_in_r²SCAN_eV": -1.88, "final-state_part_in_r²SCAN_eV": -1.24}], "in_r²SCAN": {"bader_charge_without_and_with_the_hole_e": [-1.09, -0.69], "species'_gain_of_bader_electrons_with_the_hole": 0.46, "correction_for_the_hole's_images_already_included_eV": 2.53}}, {"line": "O 1s", "atom": "O3", "which_is": "O in MoO2, bonded to Mo", "atoms_like_it_with_itself": 1, "bond_lengths_ang": {"Mo": [1.68]}, "height_over_the_clean_face's_outermost_heavy_atom_ang": 2.4, "binding_energy_eV": {"r²SCAN": 535.3, "HSE06": 535.38, "PBEsol": 535.39}, "shifts": [{"from": "the substrate's own line", "eV": {"r²SCAN": 0.1, "HSE06": 0.18, "PBEsol": 0.04}, "initial-state_part_in_r²SCAN_eV": 0.23, "final-state_part_in_r²SCAN_eV": -0.13}, {"from": "free MoO2Cl2's O bonded to Mo", "eV": {"r²SCAN": -3.09, "HSE06": -3.07, "PBEsol": -3.08}, "initial-state_part_in_r²SCAN_eV": -1.76, "final-state_part_in_r²SCAN_eV": -1.33}], "in_r²SCAN": {"bader_charge_without_and_with_the_hole_e": [-0.81, -0.51], "species'_gain_of_bader_electrons_with_the_hole": 0.5, "correction_for_the_hole's_images_already_included_eV": 2.62}}, {"line": "Hf 4f7/2", "atom": "Hf4", "which_is": "surface Hf bonded to 6 O, and to O of the species", "atoms_like_it_with_itself": 1, "bond_lengths_ang": {"O": [2.09, 2.11, 2.16, 2.19, 2.19, 2.23], "species O": [2.09]}, "height_over_the_clean_face's_outermost_heavy_atom_ang": -1.5, "binding_energy_eV": {"r²SCAN": 21.4, "HSE06": 21.39, "PBEsol": 21.05}, "shifts": [{"from": "the substrate's own line", "eV": {"r²SCAN": 0.07, "HSE06": 0.08, "PBEsol": 0.08}, "initial-state_part_in_r²SCAN_eV": -0.04, "final-state_part_in_r²SCAN_eV": 0.11}], "in_r²SCAN": {"bader_charge_without_and_with_the_hole_e": [2.68, 2.83], "correction_for_the_hole's_images_already_included_eV": 2.33}}, {"line": "O 1s", "atom": "O5", "which_is": "surface O bonded to 3 Hf, and to Mo of the species", "atoms_like_it_with_itself": 1, "bond_lengths_ang": {"Hf": [2.1, 2.16, 2.16], "species Mo": [2.41]}, "height_over_the_clean_face's_outermost_heavy_atom_ang": -1.6, "binding_energy_eV": {"r²SCAN": 534.69, "HSE06": 534.72, "PBEsol": 534.86}, "shifts": [{"from": "the substrate's own line", "eV": {"r²SCAN": -0.51, "HSE06": -0.47, "PBEsol": -0.49}, "initial-state_part_in_r²SCAN_eV": -0.61, "final-state_part_in_r²SCAN_eV": 0.1}], "in_r²SCAN": {"bader_charge_without_and_with_the_hole_e": [-1.34, -0.82], "correction_for_the_hole's_images_already_included_eV": 2.35}}, {"line": "O 1s", "atom": "O6", "which_is": "surface O bonded to 2 Hf", "atoms_like_it_with_itself": 1, "bond_lengths_ang": {"Hf": [1.96, 1.97]}, "height_over_the_clean_face's_outermost_heavy_atom_ang": -0.7, "binding_energy_eV": {"r²SCAN": 534.21, "HSE06": 534.17, "PBEsol": 534.4}, "shifts": [{"from": "the substrate's own line", "eV": {"r²SCAN": -0.99, "HSE06": -1.02, "PBEsol": -0.95}, "initial-state_part_in_r²SCAN_eV": -1.04, "final-state_part_in_r²SCAN_eV": 0.05}], "in_r²SCAN": {"bader_charge_without_and_with_the_hole_e": [-1.2, -0.72], "correction_for_the_hole's_images_already_included_eV": 2.32}}, {"line": "O 1s", "atom": "O7", "which_is": "surface O bonded to Hf, and to Mo of the species", "atoms_like_it_with_itself": 2, "bond_lengths_ang": {"Hf": [2.14], "species Mo": [1.83]}, "hydrogen_bonds": ["accepted from O, 2.04 Å from the H"], "height_over_the_clean_face's_outermost_heavy_atom_ang": 0.3, "binding_energy_eV": {"r²SCAN": 535.25, "HSE06": 535.25, "PBEsol": 535.37}, "shifts": [{"from": "the substrate's own line", "eV": {"r²SCAN": 0.04, "HSE06": 0.06, "PBEsol": 0.02}, "initial-state_part_in_r²SCAN_eV": 0.08, "final-state_part_in_r²SCAN_eV": -0.04}], "in_r²SCAN": {"bader_charge_without_and_with_the_hole_e": [-1.12, -0.7], "range_of_the_like_atoms'_initial-state_shifts_from_this_one_eV": [0.0, 0.21], "correction_for_the_hole's_images_already_included_eV": 2.53}}], "agreement_of_the_functionals": {"shifts_whose_sign_they_agree_on": 5, "shifts_whose_sign_they_disagree_on": 0, "other_shifts_within_0.1_eV_of_zero_in_one_or_more": 4, "their_mean_span": "0.06 eV, or 5% of the shifts' mean size"}, "clean_face's_top_atoms'_binding_energies_in_r²SCAN_eV": ["O bonded to H and Hf, 0.0 Å deep: 535.96", "Hf bonded to 7 O, 1.9 Å deep: 21.28", "Hf bonded to 7 O, 2.2 Å deep: 21.59", "O bonded to H and 2 Hf, 0.6 Å deep: 536.22", "O bonded to 3 Hf, 1.3 Å deep: 534.75", "O bonded to 3 Hf, 1.2 Å deep: 535.15", "Hf bonded to 6 O, 1.9 Å deep: 21.52", "O bonded to 4 Hf, 2.8 Å deep: 535.51", "O bonded to 3 Hf, 2.0 Å deep: 534.75", "O bonded to 3 Hf, 1.7 Å deep: 535.11", "O bonded to 3 Hf, 3.2 Å deep: 535.19"], "structure": {"about": "In Å, with z along the outward normal. The atoms with lines are numbered, and the rest of the species and the slab's nearest atoms follow.", "cell_ang": [[11.87, 0.0, 0.0], [-4.945, 11.033, 0.0], [0.0, 0.0, 24.0]], "atoms": ["Mo1 0.00 0.00 0.00", "O2 0.97 1.53 -0.28", "O3 -0.21 -0.08 1.67", "Hf4 1.43 2.02 -2.26", "O5 0.47 0.09 -2.36", "O6 -3.25 -2.54 -1.47", "O7 0.66 -1.65 -0.46", "O -1.64 0.25 -0.73", "Hf -2.26 -3.41 -2.92", "Hf -4.80 -1.74 -2.39", "H -0.44 -3.34 -0.76", "O 2.79 3.60 -2.40", "Hf 0.94 -1.95 -2.56", "O 2.48 1.15 -3.87", "Hf -1.62 0.47 -2.79", "O 0.34 3.89 -1.95", "O 3.26 1.13 -1.45", "O -0.39 2.09 -3.55", "H 3.27 0.89 -0.52", "O -1.16 -1.59 -3.33", "O -3.91 -2.63 -3.95", "O -0.49 -3.74 -1.65", "O -3.59 -0.10 -2.74", "O -3.34 -5.12 -2.56", "O 2.92 -1.43 -2.56", "O 1.08 7.38 -2.10", "O 0.95 -2.23 -4.63", "O 1.90 -3.82 -2.67", "O 0.45 0.17 -5.77", "Hf 4.18 0.15 -3.03", "Hf 1.56 5.41 -2.65"]}, "run_times": ["the ground state of a slab in VASP, in PBEsol and then r²SCAN and then HSE06, with its answer to a field (127 atoms): 4,882 s on 16 vCPUs (Intel Xeon).", "a core hole of a slab in VASP, in PBEsol and then r²SCAN and then HSE06, 7 runs (127 atoms): 1,792 to 3,646 s each on 16 vCPUs (AMD EPYC, Intel Xeon)."]}